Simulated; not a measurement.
{"formula": "Nb4VO12", "space_group": "P1", "property": "a calculation that gave no result", "of": {"calculation": "a switching path"}, "method": {"name": "a switching path, for the crystal as relaxed in r²SCAN+U (U = 1 eV on V)", "program": "The DFT code for the ground state"}, "notes": ["The remaining notes are on the crystal's structure and ground state.", "r²SCAN+U can choose the wrong magnetic order, or give one to a crystal that really has none.", "A U can give moments to a compound with one d electron that really has none, as it does the metal SrVO₃, and VO₂, whose ions really pair."], "caution": "The crystal's structure or ground state is in some doubt; see the notes after the results.", "structure": {"cell": {"a": 5.077, "b": 5.553, "c": 7.65, "alpha": 84.78, "beta": 89.57, "gamma": 89.77}, "sites": [["Nb", "1a", 0, 0, 0], ["Nb", "1a", 0.0281, 0.0197, 0.4678], ["Nb", "1a", 0.4912, 0.4861, -0.0023], ["Nb", "1a", 0.527, 0.4879, 0.4773], ["V", "1a", 0.5348, 0.8896, 0.6993], ["O", "1a", 0.1333, 0.0171, 0.2374], ["O", "1a", 0.199, 0.332, 0.9365], ["O", "1a", 0.2557, 0.7513, 0.5562], ["O", "1a", 0.3251, 0.8538, 0.9037], ["O", "1a", 0.3516, 0.195, 0.5736], ["O", "1a", 0.4026, 0.5247, 0.2507], ["O", "1a", 0.6138, 0.5598, 0.7466], ["O", "1a", 0.7076, 0.2201, 0.0409], ["O", "1a", 0.7238, 0.8267, 0.4611], ["O", "1a", 0.8135, 0.7272, 0.0452], ["O", "1a", 0.8427, 0.0223, 0.7367], ["O", "1a", 0.8497, 0.338, 0.4424]], "relaxed_in": "r²SCAN+U (U = 1 eV on V)", "starting_structure": "a calculated one from the Materials Project"}, "ground_state": {"method": "r²SCAN+U", "program": "dft", "energy_above_hull_meV_per_atom": 49, "magnetic_order": "ferromagnetic", "kind_of_order_is_decided_in_this_method": false}, "notes_on_the_results": {"notes": ["The polarisation would be the change from a reference, a non-polar structure halfway to the reversed crystal, and each one that DFT was given couldn't be relaxed, or changed too far as it relaxed.", "The remaining notes are on the crystal's structure and ground state.", "The magnetic order is undecided, since the lowest states are too close to rank with confidence.", "The gap depends on the order: in r²SCAN+U and on the same k-points, another state, with opposed spins and no net moment, has a gap that is 0.07 eV wider."]}, "run_times": {"this_calculation": ["r²SCAN+U relaxation, 2 runs (17 atoms, 48 k-points, spin-polarised): 14 s (2 steps) and 50 s (18 steps) on 16 vCPUs (AMD EPYC).", "r²SCAN+U single point (17 atoms, 168 k-points, spin-polarised): 30 s on 16 vCPUs (AMD EPYC).", "Together these used 25 vCPU-minutes."]}}